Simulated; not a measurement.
{"formula": "Rb4CaPu3O12", "space_group": "Im-3m", "property": "orbital make-up of the electronic states", "method": {"name": "r²SCAN+U (U = 1 eV on Pu), with Löwdin's projections of the states", "program": "dft", "known_error": "We haven't tested it with a U on an f shell, and without a U another choice of orbitals often changes a share by 10 to 60% of itself, and typically moves a centre by 0.1 eV, or by 0.3 for an early metal's d and 0.7 for a metal's p."}, "notes": ["The DFT code projects the states on free atoms' orbitals, made orthogonal by Löwdin's method, and our own script averages over energy, so counts and shares are approximate.", "A shell's centre is the mean energy of the middle 80% of its filled states, over all its element's atoms, and its marks are the means around their 10% and 90% points. Its count includes its share of the bonds, so a formally empty shell has one too.", "What a shell has below the lowest energy that is counted, as in the 2s bands of N, O and F, is left out, so its count can be short.", "Energies are from the valence-band top, and states are counted down to −12 eV, or −17 for Rb 4p. A shell may have gaps between its marks, so its centre is a mean and needn't be a level. Weight in a distant band can pull a mark far out, and the centre too.", "The U lowers the filled states of the shell that it acts on and raises the empty ones, so these figures depend on its size.", "In reality the 5f states of Pu are much changed by spin–orbit coupling and by correlation, which are left out, so their figures are only a rough guide.", "The shares of the highest filled and the lowest empty state are means over any states that are degenerate with them. Those within 0.3 eV can differ, since a flatter band nearby can outweigh that state.", "The rest of the states lies in shells that aren't named, such as most elements' outer s, or in no orbital, as between the atoms. Most metals' empty p shells aren't projected on, so their neighbours' counts and shares take in part of that weight.", "The empty d shell of Ca is projected on for the shares, and not for the counts.", "The d shells of Ca and Pu are wide enough to take in part of the neighbours' states, so their weight in the filled states can be too high.", "These states are calculated without spin–orbit coupling, which would split Rb 4p.", "The remaining notes are on the crystal's structure and ground state.", "r²SCAN+U can choose the wrong magnetic order, or give one to a crystal that really has none."], "caution": "The crystal's structure or ground state is in some doubt; see the notes after the results.", "structure": {"cell": {"a": 8.617}, "sites": [["Rb", "8c", 0.25, 0.25, 0.25], ["Ca", "2a", 0, 0, 0], ["Pu", "6b", 0, 0.5, 0.5], ["O", "12d", 0.25, 0, 0.5], ["O", "12e", 0.2767, 0, 0]], "relaxed_in": "r²SCAN+U (U = 1 eV on Pu)", "starting_structure": "a calculated one from the Alexandria database"}, "values": {"filled_shells": {"Rb 4p": {"electrons_per_atom": 5.9, "centre_eV": -9.44, "lower_mark_eV": -9.6, "upper_mark_eV": -9.0}, "Pu 6d": {"electrons_per_atom": 1.6, "centre_eV": -3.56, "lower_mark_eV": -6.3, "upper_mark_eV": -2.3}, "Pu 5f": {"electrons_per_atom": 4.7, "centre_eV": -2.18, "lower_mark_eV": -3.3, "upper_mark_eV": -0.6}, "O 2p": {"electrons_per_atom": 4.7, "centre_eV": -2.6, "lower_mark_eV": -4.1, "upper_mark_eV": -1.0}}, "shares_within_0.3_eV_of_the_valence_band_top_percent": {"O 2p": 48, "Pu 5f": 48, "Pu 6d": 1, "the rest": 3}, "shares_within_0.3_eV_of_the_conduction_band_bottom_percent": {"Pu 5f": 79, "O 2p": 16, "Pu 6d": 1, "the rest": 3}, "shares_of_the_highest_filled_state_percent": {"O 2p": 54, "Pu 5f": 42, "the rest": 3}, "shares_of_the_lowest_empty_state_percent": {"Pu 5f": 82, "O 2p": 14, "the rest": 4}, "other_spins_edge_below_the_valence_band_top_eV": 0.77, "other_spins_edge_above_the_conduction_band_bottom_eV": 0.8, "top_and_bottom_have_opposite_spins": false}, "ground_state": {"method": "r²SCAN+U", "program": "dft", "energy_above_hull_meV_per_atom": 0, "magnetic_order": "ferromagnetic"}, "notes_on_the_results": {"notes": ["The highest energy at which Rb 4p holds most of the states is −9.26 eV, and the next band begins 4.35 eV above that.", "The remaining notes are on the crystal's structure and ground state.", "The ground state's moments on plutonium are the spins alone, without the orbital moments that spin–orbit coupling brings. The real moments on plutonium, and their order, may be quite different, or they may vanish.", "An order of the f orbitals shifts atoms by up to 0.08 Å, which is averaged out in the structure that is given.", "The electrons with a U may settle in several states, and this is the lowest that a search found in this cell."]}, "run_times": {"this_property": ["r²SCAN+U single point with density of states, 2 runs (20 atoms, 4×4×4 k-mesh, 9×9×9 k-mesh for the density of states, spin-polarised): 2.0 to 2.5 min each on 16 vCPUs (Intel Xeon).", "Of these, the runs added for the analysis of the shells (methods run: r²SCAN+U) used 39 vCPU-minutes.", "Of these, the runs added for the analysis of the band edges (methods run: r²SCAN+U) used 32 vCPU-minutes.", "A calculation may also rest on runs that weren't added for it."]}}